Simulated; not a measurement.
{"formula": "Ba2NiCuP2", "space_group": "P-6m2", "property": "orbital make-up of the electronic states", "method": {"name": "r²SCAN, with Löwdin's projections of the states", "program": "our DFT code", "known_error": "In our tests on 61 crystals, our DFT code and VASP agreed within 0.05 eV on a centre and 1 point on a share nine times in ten, but another choice of orbitals often changes a share by 10 to 60% of itself, and typically moves a centre by 0.1 eV, or by 0.3 for an early metal's d and 0.7 for a metal's p."}, "notes": ["Our DFT code projects the states on free atoms' orbitals, made orthogonal by Löwdin's method, and our own script averages over energy, so counts and shares are approximate.", "A shell's centre is the mean energy of the middle 80% of its filled states, over all its element's atoms, and its marks are the means around their 10% and 90% points. Its count includes its share of the bonds, so a formally empty shell has one too.", "Energies are from the Fermi level, and states are counted down to −12 eV, or −17 for Ba 5p and P 3p. A shell may have gaps between its marks, so its centre is a mean and needn't be a level. Weight in a distant band can pull a mark far out, and the centre too.", "Densities of states are of both spins, and are converged to about 5%, except beside narrow peaks and in dips. Those at the Fermi level are averaged over about 0.1 eV, so beside a steep edge they take in its tail.", "The rest of the states lies in shells that aren't named, such as most elements' outer s, or in no orbital, as between the atoms. Most metals' empty p shells aren't projected on, so their neighbours' counts and shares take in part of that weight.", "The empty d shell of Ba is projected on for the shares, and not for the counts.", "The d shell of Ba is wide enough to take in part of the neighbours' states, so its weight at the Fermi level can be too high.", "These states are calculated without spin–orbit coupling, which would split Ba 5p."], "structure": {"cell": {"a": 4.072, "c": 9.472}, "sites": [["Ba", "2g", 0, 0, 0.2443], ["Ni", "1c", "1/3", "2/3", 0], ["Cu", "1f", "2/3", "1/3", 0.5], ["P", "1d", "1/3", "2/3", 0.5], ["P", "1e", "2/3", "1/3", 0]], "relaxed_in": "r²SCAN", "starting_structure": "a calculated one from the Open Quantum Materials Database"}, "values": {"filled_shells": {"Ba 5p": {"electrons_per_atom": 6.0, "centre_eV": -13.4, "lower_mark_eV": -13.9, "upper_mark_eV": -12.4}, "Ni 3d": {"electrons_per_atom": 9.0, "centre_eV": -1.38, "lower_mark_eV": -2.9, "upper_mark_eV": -0.4}, "Cu 3d": {"electrons_per_atom": 9.7, "centre_eV": -2.95, "lower_mark_eV": -3.8, "upper_mark_eV": -1.7}, "P 3p": {"electrons_per_atom": 4.5, "centre_eV": -2.66, "lower_mark_eV": -4.5, "upper_mark_eV": -0.6}}, "states_at_the_fermi_level_per_eV_per_atom": 0.33, "mean_states_per_eV_per_atom_in_ranges_from_the_fermi_level": {"−1.5 to 0 eV": 1.2, "−0.3 to 0 eV": 0.7, "0 to 0.3 eV": 0.26, "0 to 1.5 eV": 0.42}, "shares_at_the_fermi_level_percent": {"Ni 3d": 39, "P 3p": 34, "Ba 5d": 13, "Cu 3d": 7, "the rest": 7}, "states_at_the_fermi_level_per_eV_per_atom_of_its_element": {"Ba 5d": 0.13, "Ni 3d": 0.76, "Cu 3d": 0.13, "P 3p": 0.34}}, "ground_state": {"method": "r²SCAN", "program": "our DFT code", "energy_above_hull_meV_per_atom": 86, "magnetic_order": "none"}, "notes_on_the_results": {"notes": ["Within 1.5 eV of the Fermi level the density of states, per eV and atom and averaged over about 0.1 eV, is highest (3.05) at −1.35 eV. It stays above half of that from −1.53 to −1.18 eV, which reaches beyond those 1.5 eV. Within 1.5 eV of the Fermi level it is lowest (0.25) at +0.55 eV."]}, "run_times": {"this_property": ["Our DFT code, r²SCAN single point with density of states, 2 runs (6 atoms, 400 k-points, 2,527-point k-mesh for the density of states): 71 to 72 s each on 4 vCPUs (Intel Xeon).", "Of these, the runs added for the analysis of the shells (methods run: r²SCAN) used 4.7 vCPU-minutes.", "Of these, the runs added for the analysis of the Fermi level (methods run: r²SCAN) used 4.8 vCPU-minutes.", "A calculation may also rest on runs that weren't added for it."]}}